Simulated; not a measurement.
{"formula": "Y2NiRhO6", "space_group": "P2_1/c", "property": "phonon spectrum", "method": {"name": "harmonic phonons by finite displacements in r²SCAN+U", "program": "The DFT code for the forces and phonopy 4.13 for the interpolation, with our own scripts for the force constants and sums", "known_error": "In our tests on crystals that r²SCAN makes magnetic metals, the highest optical frequency at Γ, without any longitudinal shift, was typically 4% from the measured one and at worst 19% (12 crystals), but it gave a stable ferromagnet (hcp Co) a large imaginary mode in two programs."}, "notes": ["The force constants are from frozen waves at 8 distinct wavevectors, on a superlattice that is at least 10 Å across.", "The electrons are smeared by 0.15 eV, which weakens any anomaly that comes from the Fermi surface.", "The sums over the modes are given whether or not the crystal survives to each temperature, and leave out anharmonicity, thermal expansion, the electrons' part and the spins' part.", "The forces are those of its calculated ferrimagnetic order at 0 K.", "The k-points can move a metal's low modes far: in our tests a denser mesh raised one by half in one metal, and made a large imaginary one real in another.", "An instability that the Fermi surface causes between the calculated wavevectors could be missed, as could a weak one to a uniform strain.", "The Debye temperature is that of a Debye spectrum with the same mean frequency, and can lie far from the usual one, which rests on the sound waves.", "The dispersion's lines are in the reciprocal axes of the conventional cell, and run from Γ up to the wave that doubles the primitive cell. A point with * is interpolated, which is least sure for the lowest branches, and can make a real mode imaginary.", "Wavevectors q are in the reciprocal axes of the conventional cell.", "The remaining notes are on the crystal's structure and ground state.", "r²SCAN+U can choose the wrong magnetic order, or give one to a crystal that really has none."], "caution": "Some of these results are doubtful; see the notes after them.", "values": {"has_imaginary_modes": false, "highest_frequency_cm-1": 650, "optical_frequencies_at_gamma_cm-1": [82, 130, 138, 139, 142, 149, 160, 166, 166, 176, 179, 181, 187, 208, 212, 238, 250, 254, 257, 263, 267, 274, 275, 276, 278, 308, 310, 320, 332, 332, 348, 374, 398, 398, 412, 420, 438, 442, 459, 462, 474, 475, 493, 497, 508, 512, 519, 529, 531, 538, 540, 556, 561, 571, 600, 611, 619], "frequencies_at_zone_boundary_cm-1": {"q = (0, 0, 1/2)": [63, 63, 83, 83, 118, 118, 142, 142, 147, 147, 170, 170, 184, 184, 190, 190, 208, 208, 227, 227, 248, 248, 262, 262, 267, 267, 283, 283, 310, 310, 329, 329, 357, 357, 371, 371, 410, 410, 426, 426, 460, 460, 471, 471, 483, 483, 501, 501, 520, 520, 531, 531, 537, 537, 555, 555, 571, 571, 633, 633], "q = (1/2, 0, 1/2)": [84, 84, 101, 101, 111, 111, 128, 128, 145, 145, 169, 169, 180, 180, 199, 199, 206, 206, 221, 221, 242, 242, 252, 252, 266, 266, 288, 288, 301, 301, 315, 315, 371, 371, 383, 383, 406, 406, 426, 426, 439, 439, 467, 467, 485, 485, 488, 488, 520, 520, 536, 536, 554, 554, 566, 566, 582, 582, 629, 629], "q = (0, 1/2, 0)": [86, 86, 98, 98, 130, 130, 143, 143, 148, 148, 160, 160, 169, 169, 200, 200, 207, 207, 224, 224, 238, 238, 240, 240, 267, 267, 283, 283, 301, 301, 328, 328, 353, 353, 392, 392, 405, 405, 431, 431, 460, 460, 469, 469, 479, 479, 504, 504, 519, 519, 533, 533, 546, 546, 549, 549, 584, 584, 636, 636], "q = (0, 1/2, 1/2)": [86, 86, 96, 96, 118, 118, 129, 129, 157, 157, 162, 162, 203, 203, 207, 207, 214, 214, 222, 222, 231, 231, 242, 242, 247, 247, 266, 266, 311, 311, 348, 348, 352, 352, 371, 371, 419, 419, 425, 425, 461, 461, 468, 468, 487, 487, 499, 499, 525, 525, 537, 537, 537, 537, 547, 547, 575, 575, 650, 650], "q = (1/2, 1/2, 1/2)": [99, 99, 107, 107, 120, 120, 124, 124, 148, 148, 159, 159, 179, 179, 193, 193, 197, 197, 211, 211, 228, 228, 240, 240, 260, 260, 286, 286, 324, 324, 334, 334, 366, 366, 397, 397, 400, 400, 429, 429, 432, 432, 474, 474, 476, 476, 491, 491, 524, 524, 544, 544, 549, 549, 568, 568, 599, 599, 612, 612], "q = (1/2, 1/2, 0)": [102, 102, 107, 107, 116, 116, 118, 118, 152, 152, 161, 161, 174, 174, 190, 190, 212, 212, 216, 216, 228, 228, 244, 244, 258, 258, 265, 265, 335, 335, 344, 344, 359, 359, 372, 372, 417, 417, 423, 423, 444, 444, 468, 468, 476, 476, 493, 493, 527, 527, 531, 531, 558, 558, 574, 574, 583, 583, 624, 624], "q = (1/2, 0, 0)": [103, 105, 110, 111, 115, 121, 124, 128, 138, 140, 141, 151, 201, 206, 208, 208, 210, 217, 220, 221, 230, 231, 234, 237, 243, 272, 278, 297, 300, 309, 320, 327, 362, 364, 378, 387, 413, 416, 417, 431, 433, 456, 466, 473, 474, 486, 488, 490, 514, 525, 527, 545, 546, 546, 557, 573, 579, 589, 638, 641]}, "dispersion_cm-1": {"(ζ, 0, 0)": {"ζ = 0": [0, 0, 0, 82, 130, 139, 139, 142, 149, 160, 166, 166, 176, 179, 181, 187, 208, 212, 238, 250, 254, 257, 263, 267, 274, 275, 276, 278, 308, 310, 320, 332, 332, 348, 374, 398, 398, 412, 420, 438, 442, 459, 462, 474, 475, 493, 497, 508, 512, 519, 529, 531, 538, 540, 556, 561, 571, 600, 611, 619], "ζ = 1/4*": [64, 67, 102, 105, 115, 122, 124, 137, 143, 150, 158, 168, 174, 187, 193, 194, 201, 217, 231, 238, 240, 244, 251, 259, 262, 276, 284, 286, 302, 311, 320, 322, 355, 359, 370, 393, 401, 413, 422, 426, 449, 458, 462, 472, 482, 483, 488, 496, 513, 527, 532, 538, 541, 546, 564, 565, 577, 582, 628, 630], "ζ = 1/2": [103, 105, 110, 111, 115, 121, 124, 128, 138, 140, 141, 151, 201, 206, 208, 208, 210, 217, 220, 221, 230, 231, 234, 237, 243, 272, 278, 297, 300, 309, 320, 327, 362, 364, 378, 387, 413, 416, 417, 431, 433, 456, 466, 473, 474, 486, 488, 490, 514, 525, 527, 545, 546, 546, 557, 573, 579, 589, 638, 641]}, "(0, ζ, 0)": {"ζ = 0": [0, 0, 0, 82, 130, 139, 139, 142, 149, 160, 166, 166, 176, 179, 181, 187, 208, 212, 238, 250, 254, 257, 263, 267, 274, 275, 276, 278, 308, 310, 320, 332, 332, 348, 374, 398, 398, 412, 420, 438, 442, 459, 462, 474, 475, 493, 497, 508, 512, 519, 529, 531, 538, 540, 556, 561, 571, 600, 611, 619], "ζ = 1/4*": [50, 55, 88, 98, 121, 126, 138, 142, 147, 154, 164, 169, 171, 186, 188, 192, 198, 198, 243, 243, 247, 248, 250, 257, 261, 274, 280, 292, 296, 303, 327, 328, 345, 349, 383, 394, 400, 412, 422, 437, 453, 459, 460, 471, 473, 491, 500, 512, 514, 522, 526, 530, 542, 543, 552, 558, 575, 594, 626, 627], "ζ = 1/2": [86, 86, 98, 98, 130, 130, 143, 143, 148, 148, 160, 160, 169, 169, 200, 200, 207, 207, 224, 224, 238, 238, 240, 240, 267, 267, 283, 283, 301, 301, 328, 328, 353, 353, 392, 392, 405, 405, 431, 431, 460, 460, 469, 469, 479, 479, 504, 504, 519, 519, 533, 533, 546, 546, 549, 549, 584, 584, 636, 636]}, "(0, 0, ζ)": {"ζ = 0": [0, 0, 0, 82, 130, 139, 139, 142, 149, 160, 166, 166, 176, 179, 181, 187, 208, 212, 238, 250, 254, 257, 263, 267, 274, 275, 276, 278, 308, 310, 320, 332, 332, 348, 374, 398, 398, 412, 420, 438, 442, 459, 462, 474, 475, 493, 497, 508, 512, 519, 529, 531, 538, 540, 556, 561, 571, 600, 611, 619], "ζ = 1/4*": [33, 42, 69, 83, 120, 125, 130, 150, 151, 157, 166, 172, 177, 185, 188, 193, 204, 204, 230, 244, 253, 254, 261, 263, 269, 271, 274, 286, 311, 320, 322, 322, 342, 356, 369, 388, 403, 414, 422, 431, 454, 461, 461, 476, 476, 489, 498, 504, 520, 522, 527, 532, 535, 540, 555, 558, 569, 583, 626, 626], "ζ = 1/2": [63, 63, 83, 83, 118, 118, 142, 142, 147, 147, 170, 170, 184, 184, 190, 190, 208, 208, 227, 227, 248, 248, 262, 262, 267, 267, 283, 283, 310, 310, 329, 329, 357, 357, 371, 371, 410, 410, 426, 426, 460, 460, 471, 471, 483, 483, 501, 501, 520, 520, 531, 531, 537, 537, 555, 555, 571, 571, 633, 633]}}, "density_of_states": {"bin_width_cm-1": 40, "percent_of_modes": [0, 1, 7, 9, 9, 9, 10, 4, 6, 5, 7, 7, 6, 10, 5, 3, 0]}, "mean_frequency_cm-1": 336, "mean_frequency_by_element_cm-1": {"Y": 172, "Ni": 232, "Rh": 257, "O": 420}, "debye_temperature_of_the_mean_frequency_K": 644, "widest_gap_cm-1": 11, "branch_groups": [{"branches": 58, "range_cm-1": [0, 600], "kinetic_energy_percent": {"O": 59, "Y": 21, "Ni": 10, "Rh": 10}}, {"branches": 2, "range_cm-1": [611, 650], "kinetic_energy_percent": {"O": 91}}], "zero_point_energy_meV_per_atom": 62.4, "vibrational_free_energy_meV_per_atom": {"50 K": 62, "100 K": 61, "200 K": 52, "298 K": 36, "600 K": -51, "1000 K": -222}, "vibrational_entropy_J_per_K_mol_atoms": {"50 K": 1.0, "100 K": 4.3, "200 K": 12.4, "298 K": 19.5, "600 K": 34.8, "1000 K": 47.0}, "isochoric_heat_capacity_J_per_K_mol_atoms": {"50 K": 2.5, "100 K": 7.8, "200 K": 15.7, "298 K": 19.7, "600 K": 23.4, "1000 K": 24.4}, "isochoric_specific_heat_at_298_K_J_per_g_K": 0.452, "mean_on_site_force_constant_N_per_m": {"Y": 190, "Ni": 209, "Rh": 529, "O": 183}, "rms_displacement_along_one_axis_at_298_K_Å": {"Y": 0.07, "Ni": 0.064, "Rh": 0.055, "O": 0.077}, "rms_displacement_along_one_axis_at_0_K_Å": {"Y": 0.036, "Ni": 0.038, "Rh": 0.03, "O": 0.055}, "rms_displacement_by_axis_at_298_K_Å": {"Y": {"a": 0.071, "b": 0.062, "c": 0.073}, "Ni": {"a": 0.066, "b": 0.063, "c": 0.062}, "Rh": {"a": 0.056, "b": 0.053, "c": 0.056}, "O": {"a": 0.077, "b": 0.075, "c": 0.08}}}, "structure": {"cell": {"a": 5.267, "b": 5.665, "c": 9.142, "beta": 124.45}, "sites": [["Y", "4e", 0.2217, 0.0787, 0.7476], ["Ni", "2a", 0, 0, 0], ["Rh", "2d", 0.5, 0, 0.5], ["O", "4e", 0.1252, 0.1923, 0.4406], ["O", "4e", 0.2603, 0.7, 0.4396], ["O", "4e", 0.3729, 0.0414, 0.2523]], "relaxed_in": "r²SCAN+U (U = 2.4 eV on Ni)", "starting_structure": "a calculated one from the Alexandria database"}, "ground_state": {"method": "r²SCAN+U", "program": "dft", "energy_above_hull_meV_per_atom": 16, "magnetic_order": "ferrimagnetic", "kind_of_order_is_decided_in_this_method": false}, "notes_on_the_results": {"notes": ["The zone's boundary is listed only where a wave doubles the cell. The softest mode there has 44% of its kinetic energy on Y, 23% on Rh, 22% on O and 12% on Ni, and moves the atoms mostly along a.", "It's calculated as a metal, without LO–TO splitting, so if the real crystal has a gap, the top of each band of modes may be too low.", "The remaining notes are on the crystal's structure and ground state.", "The magnetic order is undecided, since the lowest states are too close to rank with confidence.", "Against the structure on which the magnetic orders were first compared, the lowest one's relaxation strains the crystal by up to 1.4% and shifts atoms by up to 0.04 Å.", "The crystal comes out as a metal with its U, which suits insulators: a U favours moments, and an order of charges or orbitals that would open a gap can be missed.", "The ground state leaves out spin–orbit coupling, which is strong on Rh, and can change or remove the moments, and with them the order and any gap."]}, "run_times": {"this_property": ["r²SCAN+U single point, 145 runs (spin-polarised): from 40 s (20 atoms, 192 k-points) to 6.3 min (40 atoms, 96 k-points) on 16 vCPUs, summing to 6.3 h.", "phonopy, phonon spectrum and thermal properties from given force constants (20 atoms): 2 s on 4 vCPUs (AMD EPYC).", "phonopy, phonon density of states from given force constants (20 atoms): 2 s on 4 vCPUs (AMD EPYC).", "phonopy, phonon dispersion from given force constants (20 atoms): 2 s on 4 vCPUs (AMD EPYC).", "Together these used 101 vCPU-hours."]}}